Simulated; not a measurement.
{"material": "amorphous Sn₀.₉La₀.₁O₁.₉₅ on SiGe", "family": "amorphous insulators on silicon, germanium and other cubic channels", "design": {"channel": "SiGe", "host": "Sn", "guest": "La", "share": 0.1, "nitrogen": 0}, "what": "one periodic stack of amorphous Sn₀.₉La₀.₁O₁.₉₅ and SiGe(001), with two interfaces", "formula": "La4Sn38Ge44O98Si44", "method": "A stack is periodic, with two abrupt interfaces on SiGe(001), and has no native oxide, interlayer, hydrogen or fixed charge. The insulator has just enough extra anions to take the electrons of the faces' cut bonds. The channel is an unstrained, ordered cell of eight atoms, and not a random alloy. The insulator was melted and quenched between the faces by the learned potential PET-MAD, with every mass set to 25 u, under restraints that keep the channel whole, its back bonds free of anions, the anions apart and the film unpolarised. Then r²SCAN relaxed it for up to about eight steps at one k-point, with the channel's inner planes held, and lined up the two sides by the potentials at their atoms. The insulator's edges are medians over 6 cells of the glass alone, which PET-MAD quenched and r²SCAN relaxed. They are from PBE0 with 1/ε∞ of exact exchange, in one snapshot of PET-MAD's zero-point and 300 K vibrations. The channel's edges are HSE06's at r²SCAN's lattice, with the valence edge raised as spin–orbit coupling raises r²SCAN's. The code is our DFT code, but for the channel's lattice and spin–orbit shift and the glass's ε∞, which are VASP's.", "check_against_measurements": {"summary": "This method failed its check, against internal photoemission from one group on 12 channels and photoemission from seven groups on silicon. Between channels, a change in the insulator's conduction edge over the channel's valence edge was 0.68 eV off (root mean square), where 0.5 was allowed and predicting no change gives 0.70. A change of insulator was 0.69 eV off for electrons, against 0.64, and 0.87 for holes, against 0.92. Without silica, both were about twice as far off as predicting no change. Against internal photoemission, the conduction edges of insulators other than silica lay 0.5 eV too low on silicon, on average, and 0.5 eV too high on germanium. Barriers for holes were 0.7 eV too high on average, and Al₂O₃'s and HfO₂'s on silicon 0.9 to 2.3 eV too high. Nine of the alloy channels weren't compared, SiGe among them. The channel's gap, which the barrier for electrons subtracts, is unchecked, as are the density, the permittivity and the bonds.", "properties": {}}, "caveats": ["The potential feels no long-range field, and it sets where the ions near the interface end up, and so the interface's dipole. Melting eight pairs again in r²SCAN moved their mean barriers by up to 0.7 eV, and the standard errors leave that out.", "A stack has a gap if r²SCAN gives it over 0.3 eV at its one k-point. The others are averaged in, and the mean is unsound if they are the majority.", "By our own rule, a cell is partly crystallised if its cations' strongest Bragg peak is over half a perfect crystal's. Glassy ones have 0.15 to 0.4 of it, and some lie between.", "The hybrid's gaps of these glasses can miss those of real films by about 2 eV either way. Silica's is 9.9 eV against a measured 8.9 (Afanas'ev and Stesmans, 2000)."], "this_stack": {"electron_barrier_ev": -0.898, "hole_barrier_ev": 3.378, "r2scan_gap_at_one_k_point_ev": 0.328}, "mean_of_all_stacks": {"electron_barrier_ev": -0.892, "hole_barrier_ev": 3.372, "percent_with_a_gap": 50.0}, "partly_crystallised": false, "strongest_bragg_peak_of_the_cations": 0.328, "mean_atom_of_the_channel_faces": {"bonds_to_insulator_anions": 2.25, "bonds_to_insulator_cations": 0.0, "bonds_along_the_face": 0.0, "share_with_under_four_bonds": 0.0}, "largest_force_left_ev_angstrom": 0.4, "quench_ps": 13.8, "structure_from_learned_potential": {"lattice_angstrom": [[11.106, 0.0, 0.0], [0.0, 11.106, 0.0], [0.0, 0.0, 31.51]], "sites_fractional": [["Si", 0.9675, 0.9776, 0.4327], ["Ge", 0.2664, 0.2699, 0.4421], ["Si", 0.0471, 0.5073, 0.4693], ["Ge", 0.2201, 0.7367, 0.439], ["Si", 0.5258, 0.0211, 0.4432], ["Ge", 0.7407, 0.2343, 0.4419], ["Si", 0.4801, 0.4832, 0.4461], ["Ge", 0.7625, 0.7716, 0.4242], ["Si", 0.1099, 0.3868, 0.4034], ["Ge", 0.3811, 0.1252, 0.3989], ["Si", 0.1125, 0.8728, 0.3928], ["Ge", 0.3784, 0.6243, 0.3994], ["Si", 0.6199, 0.3795, 0.4], ["Ge", 0.8775, 0.1313, 0.3926], ["Si", 0.6123, 0.8884, 0.3903], ["Ge", 0.8933, 0.6093, 0.3986], ["Si", 0.0077, 0.2574, 0.3538], ["Ge", 0.2481, 0.0022, 0.3543], ["Si", 0.9983, 0.7432, 0.3508], ["Ge", 0.2434, 0.5006, 0.3555], ["Si", 0.504, 0.2508, 0.354], ["Ge", 0.7473, 0.0066, 0.3498], ["Si", 0.4979, 0.7483, 0.3525], ["Ge", 0.7473, 0.5012, 0.3545], ["Si", 0.1223, 0.125, 0.3084], ["Ge", 0.3778, 0.375, 0.3084], ["Si", 0.1223, 0.625, 0.3084], ["Ge", 0.3778, 0.875, 0.3084], ["Si", 0.6223, 0.125, 0.3084], ["Ge", 0.8778, 0.375, 0.3084], ["Si", 0.6223, 0.625, 0.3084], ["Ge", 0.8778, 0.875, 0.3084], ["Si", 0.0027, 0.0, 0.2643], ["Ge", 0.2472, 0.25, 0.2643], ["Si", 0.0027, 0.5, 0.2643], ["Ge", 0.2472, 0.75, 0.2643], ["Si", 0.5027, 0.0, 0.2643], ["Ge", 0.7472, 0.25, 0.2643], ["Si", 0.5027, 0.5, 0.2643], ["Ge", 0.7472, 0.75, 0.2643], ["Si", 0.1223, 0.375, 0.2203], ["Ge", 0.3778, 0.125, 0.2203], ["Si", 0.1223, 0.875, 0.2203], ["Ge", 0.3778, 0.625, 0.2203], ["Si", 0.6223, 0.375, 0.2203], ["Ge", 0.8778, 0.125, 0.2203], ["Si", 0.6223, 0.875, 0.2203], ["Ge", 0.8778, 0.625, 0.2203], ["Si", 0.0027, 0.25, 0.1762], ["Ge", 0.2472, 0.0, 0.1762], ["Si", 0.0027, 0.75, 0.1762], ["Ge", 0.2472, 0.5, 0.1762], ["Si", 0.5027, 0.25, 0.1762], ["Ge", 0.7472, 0.0, 0.1762], ["Si", 0.5027, 0.75, 0.1762], ["Ge", 0.7472, 0.5, 0.1762], ["Si", 0.1223, 0.125, 0.1322], ["Ge", 0.3778, 0.375, 0.1322], ["Si", 0.1223, 0.625, 0.1322], ["Ge", 0.3778, 0.875, 0.1322], ["Si", 0.6223, 0.125, 0.1322], ["Ge", 0.8778, 0.375, 0.1322], ["Si", 0.6223, 0.625, 0.1322], ["Ge", 0.8778, 0.875, 0.1322], ["Si", 0.0006, 0.0042, 0.0881], ["Ge", 0.2458, 0.2509, 0.0846], ["Si", 0.0083, 0.4997, 0.0863], ["Ge", 0.2535, 0.7479, 0.0839], ["Si", 0.5009, 0.0049, 0.0881], ["Ge", 0.7518, 0.2419, 0.0891], ["Si", 0.5068, 0.4964, 0.0874], ["Ge", 0.7462, 0.7495, 0.0884], ["Si", 0.1147, 0.3696, 0.0372], ["Ge", 0.3886, 0.1327, 0.0408], ["Si", 0.1153, 0.8771, 0.0445], ["Ge", 0.4005, 0.6244, 0.0366], ["Si", 0.6132, 0.3515, 0.0473], ["Ge", 0.8966, 0.1447, 0.0413], ["Si", 0.6234, 0.8807, 0.0467], ["Ge", 0.8855, 0.6338, 0.0449], ["Si", 0.9763, 0.3037, 0.9751], ["Ge", 0.2503, 0.998, 0.0023], ["Si", 0.9706, 0.7864, 0.9974], ["Ge", 0.2664, 0.4862, 0.9929], ["Si", 0.4641, 0.2647, 0.9813], ["Ge", 0.7654, 0.9962, 0.0051], ["Si", 0.5615, 0.6453, 0.9795], ["Ge", 0.7645, 0.4729, 0.0146], ["O", 0.1591, 0.4402, 0.5885], ["Sn", 0.2194, 0.4994, 0.7862], ["O", 0.0831, 0.3547, 0.9457], ["O", 0.2504, 0.5267, 0.8503], ["Sn", 0.6033, 0.4554, 0.914], ["Sn", 0.7527, 0.6826, 0.7468], ["O", 0.4371, 0.4837, 0.6071], ["O", 0.9694, 0.485, 0.6518], ["O", 0.3328, 0.0456, 0.8724], ["Sn", 0.8024, 0.8234, 0.8285], ["O", 0.2752, 0.8136, 0.4836], ["O", 0.1312, 0.4326, 0.501], ["O", 0.5414, 0.9626, 0.6981], ["O", 0.6699, 0.9125, 0.8552], ["O", 0.664, 0.3555, 0.8012], ["O", 0.8628, 0.3588, 0.5706], ["Sn", 0.9732, 0.1337, 0.8913], ["Sn", 0.8502, 0.6575, 0.6495], ["O", 0.227, 0.9333, 0.8098], ["O", 0.9111, 0.2756, 0.688], ["O", 0.9724, 0.9205, 0.7352], ["O", 0.6402, 0.8682, 0.5356], ["O", 0.1663, 0.2706, 0.6592], ["Sn", 0.301, 0.7951, 0.7804], ["Sn", 0.8147, 0.3673, 0.6387], ["O", 0.1432, 0.943, 0.5626], ["Sn", 0.2934, 0.3904, 0.6327], ["Sn", 0.013, 0.7665, 0.8928], ["O", 0.5893, 0.1862, 0.7307], ["O", 0.1077, 0.6366, 0.4588], ["O", 0.0067, 0.5814, 0.8793], ["O", 0.0223, 0.7276, 0.6557], ["O", 0.4945, 0.5923, 0.9368], ["Sn", 0.1823, 0.3076, 0.5419], ["Sn", 0.76, 0.2082, 0.5523], ["O", 0.8624, 0.8792, 0.9834], ["O", 0.0432, 0.1032, 0.8291], ["O", 0.8658, 0.4031, 0.7612], ["O", 0.1599, 0.4325, 0.726], ["O", 0.7597, 0.0105, 0.6898], ["O", 0.9125, 0.1915, 0.948], ["Sn", 0.8075, 0.8424, 0.5549], ["Sn", 0.672, 0.8634, 0.9191], ["O", 0.6118, 0.5801, 0.7603], ["Sn", 0.3933, 0.6538, 0.6124], ["O", 0.4742, 0.3845, 0.8712], ["O", 0.8254, 0.7791, 0.8926], ["O", 0.3903, 0.1866, 0.9461], ["O", 0.9548, 0.8487, 0.5243], ["La", 0.3563, 0.6799, 0.891], ["O", 0.6385, 0.7321, 0.4571], ["O", 0.1811, 0.6675, 0.7731], ["Sn", 0.9239, 0.0956, 0.7077], ["Sn", 0.6961, 0.1817, 0.91], ["O", 0.6868, 0.3724, 0.6864], ["O", 0.4414, 0.7266, 0.5524], ["Sn", 0.5322, 0.0099, 0.5499], ["O", 0.2709, 0.2799, 0.7785], ["O", 0.6956, 0.0257, 0.9505], ["O", 0.239, 0.5365, 0.9389], ["O", 0.1899, 0.7997, 0.8877], ["Sn", 0.7243, 0.3015, 0.7442], ["O", 0.6729, 0.5411, 0.9717], ["O", 0.2165, 0.8918, 0.7296], ["O", 0.5929, 0.0102, 0.6123], ["O", 0.4003, 0.5096, 0.7763], ["O", 0.8102, 0.1045, 0.8714], ["Sn", 0.1074, 0.5991, 0.6149], ["Sn", 0.0119, 0.0226, 0.5315], ["O", 0.8662, 0.3985, 0.98], ["O", 0.7883, 0.8133, 0.617], ["O", 0.0244, 0.025, 0.6599], ["O", 0.0336, 0.0497, 0.4706], ["Sn", 0.6524, 0.0205, 0.7487], ["O", 0.4006, 0.3955, 0.9833], ["O", 0.8386, 0.0422, 0.5531], ["Sn", 0.2784, 0.8376, 0.5445], ["O", 0.0381, 0.9689, 0.9032], ["O", 0.3785, 0.3829, 0.4545], ["O", 0.4195, 0.7853, 0.8276], ["O", 0.7087, 0.7335, 0.6863], ["O", 0.8085, 0.1356, 0.7581], ["O", 0.6361, 0.1137, 0.4495], ["O", 0.3071, 0.8898, 0.9641], ["Sn", 0.6528, 0.8878, 0.6536], ["O", 0.2302, 0.2837, 0.8699], ["O", 0.8849, 0.6044, 0.7131], ["O", 0.741, 0.3541, 0.8929], ["Sn", 0.3713, 0.8999, 0.6893], ["Sn", 0.244, 0.2359, 0.7157], ["La", 0.205, 0.0851, 0.6164], ["Sn", 0.2192, 0.9656, 0.915], ["O", 0.2326, 0.6971, 0.5815], ["O", 0.7325, 0.8572, 0.7688], ["O", 0.6297, 0.7723, 0.9721], ["O", 0.242, 0.2102, 0.4928], ["O", 0.5511, 0.1307, 0.8743], ["O", 0.0645, 0.4213, 0.8034], ["O", 0.333, 0.0869, 0.6845], ["Sn", 0.8549, 0.5281, 0.5509], ["Sn", 0.1259, 0.255, 0.8162], ["O", 0.4964, 0.8595, 0.9033], ["O", 0.3701, 0.9738, 0.5704], ["O", 0.5914, 0.2911, 0.9514], ["O", 0.2534, 0.5738, 0.6521], ["O", 0.8214, 0.6567, 0.805], ["O", 0.5279, 0.5361, 0.4908], ["Sn", 0.5422, 0.4777, 0.8146], ["O", 0.7241, 0.2278, 0.6157], ["O", 0.17, 0.0804, 0.9623], ["O", 0.4145, 0.7628, 0.7317], ["O", 0.8565, 0.8902, 0.4463], ["Sn", 0.9849, 0.4388, 0.7155], ["La", 0.5444, 0.1931, 0.6597], ["Sn", 0.4698, 0.5794, 0.7148], ["O", 0.4761, 0.9746, 0.4879], ["O", 0.0289, 0.733, 0.955], ["Sn", 0.579, 0.6965, 0.5136], ["O", 0.0652, 0.1779, 0.5598], ["O", 0.2367, 0.875, 0.6469], ["O", 0.5888, 0.1736, 0.5411], ["O", 0.7999, 0.2627, 0.4927], ["Sn", 0.4876, 0.9538, 0.8476], ["O", 0.9144, 0.5222, 0.4909], ["O", 0.9776, 0.8542, 0.8283], ["Sn", 0.3938, 0.2194, 0.8848], ["Sn", 0.1345, 0.4481, 0.8945], ["O", 0.7424, 0.6641, 0.5392], ["O", 0.3094, 0.2582, 0.5858], ["Sn", 0.0714, 0.9703, 0.7864], ["O", 0.085, 0.14, 0.745], ["La", 0.8595, 0.4592, 0.8375], ["O", 0.6277, 0.5653, 0.8611], ["O", 0.957, 0.6414, 0.5837], ["O", 0.476, 0.7877, 0.6449], ["Sn", 0.0885, 0.8713, 0.6851], ["O", 0.0029, 0.3049, 0.8673], ["O", 0.386, 0.3287, 0.6846], ["O", 0.5137, 0.0065, 0.7887], ["O", 0.7589, 0.5329, 0.6152]]}, "structure_after_r2scan": {"lattice_angstrom": [[11.106, 0.0, 0.0], [0.0, 11.106, 0.0], [0.0, 0.0, 31.51]], "sites_fractional": [["Si", 0.9708, 0.9751, 0.4356], ["Ge", 0.2734, 0.2661, 0.4435], ["Si", 0.0607, 0.4959, 0.4716], ["Ge", 0.2261, 0.7319, 0.4406], ["Si", 0.5313, 0.0141, 0.4469], ["Ge", 0.74, 0.2313, 0.4439], ["Si", 0.484, 0.4794, 0.4469], ["Ge", 0.7669, 0.7752, 0.4275], ["Si", 0.1146, 0.3821, 0.4037], ["Ge", 0.3845, 0.1175, 0.4001], ["Si", 0.1155, 0.8691, 0.3957], ["Ge", 0.3833, 0.6236, 0.401], ["Si", 0.6221, 0.3753, 0.4016], ["Ge", 0.8791, 0.1293, 0.3955], ["Si", 0.6152, 0.8875, 0.3912], ["Ge", 0.8868, 0.6153, 0.3972], ["Si", 0.0059, 0.2551, 0.3544], ["Ge", 0.2473, 0.999, 0.3547], ["Si", 0.0012, 0.744, 0.3517], ["Ge", 0.2461, 0.5008, 0.3561], ["Si", 0.5044, 0.2487, 0.355], ["Ge", 0.749, 0.0071, 0.3509], ["Si", 0.4995, 0.7482, 0.353], ["Ge", 0.7461, 0.4975, 0.3546], ["Si", 0.1223, 0.125, 0.3084], ["Ge", 0.3778, 0.375, 0.3084], ["Si", 0.1223, 0.625, 0.3084], ["Ge", 0.3778, 0.875, 0.3084], ["Si", 0.6223, 0.125, 0.3084], ["Ge", 0.8778, 0.375, 0.3084], ["Si", 0.6223, 0.625, 0.3084], ["Ge", 0.8778, 0.875, 0.3084], ["Si", 0.0027, 0.0, 0.2643], ["Ge", 0.2472, 0.25, 0.2643], ["Si", 0.0027, 0.5, 0.2643], ["Ge", 0.2472, 0.75, 0.2643], ["Si", 0.5027, 0.0, 0.2643], ["Ge", 0.7472, 0.25, 0.2643], ["Si", 0.5027, 0.5, 0.2643], ["Ge", 0.7472, 0.75, 0.2643], ["Si", 0.1223, 0.375, 0.2203], ["Ge", 0.3778, 0.125, 0.2203], ["Si", 0.1223, 0.875, 0.2203], ["Ge", 0.3778, 0.625, 0.2203], ["Si", 0.6223, 0.375, 0.2203], ["Ge", 0.8778, 0.125, 0.2203], ["Si", 0.6223, 0.875, 0.2203], ["Ge", 0.8778, 0.625, 0.2203], ["Si", 0.0027, 0.25, 0.1762], ["Ge", 0.2472, 0.0, 0.1762], ["Si", 0.0027, 0.75, 0.1762], ["Ge", 0.2472, 0.5, 0.1762], ["Si", 0.5027, 0.25, 0.1762], ["Ge", 0.7472, 0.0, 0.1762], ["Si", 0.5027, 0.75, 0.1762], ["Ge", 0.7472, 0.5, 0.1762], ["Si", 0.1223, 0.125, 0.1322], ["Ge", 0.3778, 0.375, 0.1322], ["Si", 0.1223, 0.625, 0.1322], ["Ge", 0.3778, 0.875, 0.1322], ["Si", 0.6223, 0.125, 0.1322], ["Ge", 0.8778, 0.375, 0.1322], ["Si", 0.6223, 0.625, 0.1322], ["Ge", 0.8778, 0.875, 0.1322], ["Si", 0.0027, 0.0025, 0.0882], ["Ge", 0.248, 0.2468, 0.0846], ["Si", 0.0113, 0.4994, 0.088], ["Ge", 0.2496, 0.7555, 0.0831], ["Si", 0.4977, 0.9973, 0.0838], ["Ge", 0.753, 0.2396, 0.0901], ["Si", 0.5065, 0.4933, 0.0887], ["Ge", 0.7457, 0.7504, 0.0898], ["Si", 0.1212, 0.3742, 0.0386], ["Ge", 0.3816, 0.1284, 0.0359], ["Si", 0.1155, 0.8882, 0.0388], ["Ge", 0.3919, 0.6195, 0.0412], ["Si", 0.6175, 0.3512, 0.0477], ["Ge", 0.9092, 0.1526, 0.0435], ["Si", 0.6335, 0.8738, 0.0413], ["Ge", 0.888, 0.6354, 0.0489], ["Si", 0.9835, 0.313, 0.9813], ["Ge", 0.2387, 0.0116, 0.9864], ["Si", 0.9696, 0.7786, 0.0], ["Ge", 0.2754, 0.4816, 0.9946], ["Si", 0.4823, 0.2689, 0.9862], ["Ge", 0.7809, 0.0029, 0.0101], ["Si", 0.5563, 0.6477, 0.9902], ["Ge", 0.7696, 0.4776, 0.019], ["O", 0.1844, 0.4286, 0.591], ["Sn", 0.2302, 0.5085, 0.7908], ["O", 0.0975, 0.3519, 0.9521], ["O", 0.2636, 0.5212, 0.8539], ["Sn", 0.612, 0.4662, 0.9185], ["Sn", 0.7727, 0.6528, 0.7491], ["O", 0.4609, 0.4751, 0.6075], ["O", 0.9989, 0.4665, 0.6543], ["O", 0.3688, 0.0373, 0.8705], ["Sn", 0.7858, 0.7622, 0.838], ["O", 0.2802, 0.8054, 0.4864], ["O", 0.1394, 0.4256, 0.5063], ["O", 0.5719, 0.941, 0.7035], ["O", 0.7186, 0.9126, 0.8626], ["O", 0.6825, 0.3463, 0.804], ["O", 0.8844, 0.3446, 0.5724], ["Sn", 0.009, 0.1288, 0.902], ["Sn", 0.8767, 0.641, 0.653], ["O", 0.2114, 0.9101, 0.8245], ["O", 0.9393, 0.2542, 0.6866], ["O", 0.0063, 0.914, 0.7456], ["O", 0.6581, 0.8543, 0.5389], ["O", 0.1957, 0.2634, 0.6629], ["Sn", 0.3206, 0.8077, 0.7864], ["Sn", 0.8404, 0.3511, 0.6408], ["O", 0.163, 0.9324, 0.5654], ["Sn", 0.322, 0.3773, 0.6331], ["Sn", 0.0182, 0.7302, 0.8979], ["O", 0.6181, 0.1639, 0.7338], ["O", 0.1185, 0.6253, 0.4597], ["O", 0.0182, 0.5517, 0.8832], ["O", 0.0466, 0.7131, 0.6611], ["O", 0.5015, 0.6061, 0.9445], ["Sn", 0.1981, 0.2961, 0.5447], ["Sn", 0.7756, 0.1962, 0.5538], ["O", 0.8582, 0.8705, 0.9818], ["O", 0.0681, 0.096, 0.8361], ["O", 0.8982, 0.3706, 0.7633], ["O", 0.1874, 0.4359, 0.7315], ["O", 0.7932, 0.9863, 0.6957], ["O", 0.9175, 0.2009, 0.9532], ["Sn", 0.8259, 0.8292, 0.557], ["Sn", 0.7125, 0.8648, 0.9282], ["O", 0.6215, 0.562, 0.7613], ["Sn", 0.4144, 0.6433, 0.6154], ["O", 0.4958, 0.3799, 0.8748], ["O", 0.8224, 0.7327, 0.9024], ["O", 0.4103, 0.1904, 0.9492], ["O", 0.9753, 0.8359, 0.5278], ["La", 0.3759, 0.6693, 0.8919], ["O", 0.6499, 0.725, 0.4608], ["O", 0.2005, 0.6781, 0.7776], ["Sn", 0.958, 0.0838, 0.7148], ["Sn", 0.7277, 0.195, 0.9167], ["O", 0.7158, 0.3525, 0.6897], ["O", 0.4601, 0.7159, 0.5554], ["Sn", 0.5493, 0.9935, 0.5536], ["O", 0.3205, 0.2364, 0.7778], ["O", 0.7151, 0.035, 0.9558], ["O", 0.2563, 0.5246, 0.9397], ["O", 0.1946, 0.7612, 0.8905], ["Sn", 0.7458, 0.2838, 0.7481], ["O", 0.6781, 0.5603, 0.9787], ["O", 0.2593, 0.9086, 0.7373], ["O", 0.615, 0.991, 0.6166], ["O", 0.4116, 0.498, 0.7812], ["O", 0.8438, 0.1265, 0.8769], ["Sn", 0.13, 0.5852, 0.619], ["Sn", 0.0308, 0.0109, 0.534], ["O", 0.8717, 0.408, 0.9832], ["O", 0.8136, 0.7985, 0.6193], ["O", 0.0612, 0.0076, 0.6695], ["O", 0.038, 0.0468, 0.4736], ["Sn", 0.6867, 0.9981, 0.7528], ["O", 0.4142, 0.3987, 0.9862], ["O", 0.8575, 0.0315, 0.5555], ["Sn", 0.2961, 0.824, 0.5468], ["O", 0.0356, 0.9359, 0.8969], ["O", 0.3795, 0.382, 0.4564], ["O", 0.4348, 0.8003, 0.8347], ["O", 0.7369, 0.7169, 0.6894], ["O", 0.8355, 0.1186, 0.7636], ["O", 0.6367, 0.1112, 0.4542], ["O", 0.3024, 0.903, 0.9513], ["Sn", 0.6822, 0.8714, 0.6575], ["O", 0.2601, 0.2727, 0.867], ["O", 0.9054, 0.5747, 0.7163], ["O", 0.7531, 0.3723, 0.897], ["Sn", 0.4018, 0.8853, 0.6932], ["Sn", 0.2824, 0.2183, 0.7163], ["La", 0.2249, 0.0692, 0.62], ["Sn", 0.2229, 0.9428, 0.895], ["O", 0.2522, 0.6879, 0.5859], ["O", 0.7514, 0.8213, 0.776], ["O", 0.6082, 0.789, 0.9959], ["O", 0.2525, 0.2036, 0.4942], ["O", 0.5832, 0.1298, 0.8808], ["O", 0.0993, 0.395, 0.8073], ["O", 0.3676, 0.0733, 0.6829], ["Sn", 0.876, 0.5145, 0.5527], ["Sn", 0.1661, 0.2275, 0.8105], ["O", 0.5409, 0.8516, 0.9103], ["O", 0.3892, 0.9547, 0.5759], ["O", 0.6091, 0.3002, 0.9548], ["O", 0.2789, 0.5582, 0.655], ["O", 0.8167, 0.6054, 0.8096], ["O", 0.5345, 0.5266, 0.4923], ["Sn", 0.5601, 0.4688, 0.8175], ["O", 0.7471, 0.2138, 0.6176], ["O", 0.169, 0.0896, 0.9361], ["O", 0.4322, 0.7496, 0.7381], ["O", 0.8602, 0.8889, 0.4519], ["Sn", 0.0169, 0.4069, 0.7166], ["La", 0.5737, 0.1755, 0.6624], ["Sn", 0.4744, 0.5682, 0.7195], ["O", 0.4866, 0.9635, 0.492], ["O", 0.0275, 0.711, 0.9603], ["Sn", 0.596, 0.6806, 0.5165], ["O", 0.0845, 0.1645, 0.5636], ["O", 0.2613, 0.8508, 0.6554], ["O", 0.6028, 0.1586, 0.5477], ["O", 0.7986, 0.2626, 0.4953], ["Sn", 0.5335, 0.9547, 0.8557], ["O", 0.9263, 0.5128, 0.4918], ["O", 0.9662, 0.7875, 0.8356], ["Sn", 0.4186, 0.2111, 0.8876], ["Sn", 0.1542, 0.4266, 0.8965], ["O", 0.7582, 0.6486, 0.5435], ["O", 0.3279, 0.2418, 0.5876], ["Sn", 0.0409, 0.9331, 0.8086], ["O", 0.1073, 0.1712, 0.7462], ["La", 0.8905, 0.4161, 0.8398], ["O", 0.6086, 0.5815, 0.8647], ["O", 0.9797, 0.6243, 0.5867], ["O", 0.5019, 0.77, 0.6493], ["Sn", 0.1197, 0.852, 0.6961], ["O", 0.0337, 0.2951, 0.8751], ["O", 0.4185, 0.3153, 0.6846], ["O", 0.5557, 0.9917, 0.7951], ["O", 0.7839, 0.5165, 0.6193]]}, "definitions": "The barrier for holes is the channel's valence edge less the insulator's, and that for electrons is the insulator's conduction edge less the channel's. By our own rule, the glass's valence edge passes over one filled level for every 20 anions, which in oxides usually puts it 0.2 to 0.7 eV under the highest, and with nitrogen can put it further. Its conduction edge passes over up to as many empty levels that are spread over fewer than ten atoms.", "run_times": ["r²SCAN and HSE06 on the channel's crystal in our DFT code (8 atoms): 40 s on 16 vCPUs (AMD EPYC).", "melt, quench and vibrations of the glass with PET-MAD, 6 runs (109 atoms): 833 to 1,962 s each on 4 vCPUs (AMD EPYC, Intel Xeon).", "r²SCAN relaxation of the glass in our DFT code, 6 runs (109 atoms): 320 to 971 s each on 16 vCPUs (Intel Xeon).", "levels of the glass in our DFT code, once with HSE06 and twice with dielectric-dependent PBE0, 6 runs (109 atoms): 353 to 1,019 s each on 16 vCPUs (AMD EPYC, Intel Xeon).", "melt and quench of the insulator on the channel with PET-MAD, 10 runs (228 atoms): 591 to 2,009 s each on 16 vCPUs (AMD EPYC, Intel Xeon).", "r²SCAN relaxation of the stack in our DFT code, 10 runs (228 atoms): 285 to 948 s each on 16 vCPUs (AMD EPYC, Intel Xeon)."]}